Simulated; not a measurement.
{"formula": "TiVGe", "space_group": "I4/mmm", "property": "relaxed structure and formation energy", "method": {"name": "r²SCAN", "program": "dft", "known_error": "On magnetic metals in our tests, it missed measured formation enthalpies by 0.08 eV per atom and volumes by 2% on average. Its competing phases and elements may have used one too. Put on one zero, their energies agreed within 0.13 meV per atom in nine of ten, but about one magnetic run in fifty ended in another state."}, "notes": ["A learned potential took the relaxation's first steps, and DFT finished it. No distortion of lower symmetry was looked for, except any that an order of spins or orbitals brings, so the crystal may be unstable against one.", "The hull is built from a list of measured and predicted phases of these elements, in the same method. Most of those were relaxed by a learned potential and then loosely by DFT, which in a few left the potential's cell as it was.", "In our tests the cohesive energies of 22 transition metals missed by 0.4 eV per atom on average, and a compound carries its elements' errors in proportion.", "The states at the Fermi level are averaged over about 0.1 eV.", "The formation energy is relative to ω-Ti (lower in r²SCAN than its usual form), bcc V and diamond Ge."], "caution": "Some of these results are doubtful; see the notes after them.", "values": {"formation_energy_eV_per_atom": -0.635, "energy_above_hull_meV_per_atom": 0, "cohesive_energy_eV_per_atom": 5.05, "band_gap_eV": 0.0, "states_at_fermi_level_per_eV_per_atom": 0.44, "unenhanced_sommerfeld_coefficient_mJ_per_K2_per_mol_of_atoms": 1.03, "density_g_per_cm3": 6.3, "volume_Å3_per_atom": 15.05, "magnetic_order": "antiferromagnetic", "kind_of_order_is_decided_in_this_method": true, "net_moment_μB_per_formula_unit": 0.0, "dimensions_of_bonding": 3, "is_polar": false, "nearest_neighbours_Å": {"V–V": 2.54, "Ti–Ge": 2.61}, "neighbours": {"Ti": "5 Ge (4 at 2.61 and 1 at 2.63 Å), 4 V at 3.05 Å and 4 Ti at 3.27 Å", "V": "4 V at 2.54 Å, 4 Ge at 2.61 Å and 4 Ti at 3.05 Å [distorted cuboctahedron]", "Ge": "5 Ti (4 at 2.61 and 1 at 2.63 Å) and 4 V at 2.61 Å"}, "shortest_distances_of_other_pairs_Å": {"Ge–Ge": 3.6}, "lowest_mixture_of_other_formulas": [{"formula": "Ti3V2Ge3", "space_group": "P6_3/mcm", "share_of_atoms": 0.75, "formation_energy_eV_per_atom": -0.681, "structure_is_from": "Alexandria"}, {"formula": "V7Ge", "space_group": "Pm-3", "share_of_atoms": 0.167, "formation_energy_eV_per_atom": -0.205, "structure_is_by_analogy": true}, {"formula": "Ti5Ge3", "space_group": "P6_3/mcm", "share_of_atoms": 0.083, "formation_energy_eV_per_atom": -0.75, "structure_is_from": "the Materials Project"}], "energy_above_that_mixture_meV_per_atom": -28}, "structure": {"cell": {"a": 3.597, "c": 13.961}, "sites": [["Ti", "4e", 0, 0, 0.1762], ["V", "4c", 0, 0.5, 0], ["Ge", "4e", 0, 0, 0.3644]], "relaxed_in": "r²SCAN", "before_relaxation": {"source": "a calculated one from the Open Quantum Materials Database", "space_group": "I4/mmm", "cell": {"a": 3.596, "c": 13.966}, "sites": [["Ti", "4e", 0, 0, 0.1758], ["V", "4c", 0, 0.5, 0], ["Ge", "4e", 0, 0, 0.3645]]}}, "notes_on_the_results": {"notes": ["Another structure of this formula, one built by analogy with a form of HfVGe, in space group P4/nmm, lies 2 meV per atom above the crystal, which counts as a tie, and has nearly the same volume.", "The relaxed crystal is itself among the listed phases, one built by analogy with a form of ZrVGe.", "Only some starts reach its moments, and DFT often gives such a metal moments that the real one lacks, so this one's may not be real."]}, "run_times": {"relaxation_and_ground_state": ["The learned potential PET-OMat, first guess at the structure, which DFT may not use (6 atoms): 10 s on 4 vCPUs (AMD EPYC).", "r²SCAN single point, 15 runs: from 7 s (6 atoms, 392 k-points, light settings) to 26 s (12 atoms, 200 k-points, spin-polarised, light settings) on 4 vCPUs (AMD EPYC), summing to 3.4 min.", "r²SCAN single point, 2 runs (spin-polarised): 16 s (24 atoms, 98 k-points, light settings) and 18 s (12 atoms, 512 k-points) on 16 vCPUs (AMD EPYC).", "r²SCAN relaxation, 7 runs: from 8 s (6 atoms, 512 k-points, spin-polarised, 5 steps) to 45 s (12 atoms, 512 k-points, spin-polarised, 4 steps) on 16 vCPUs, summing to 2.0 min.", "r²SCAN single point (12 atoms, 288 k-points, spin-polarised, light settings): 58 s on 16 vCPUs (AMD EPYC).", "r²SCAN single point with band energies (12 atoms, 512 k-points, bands at 141 k-points, spin-polarised): 20 s on 16 vCPUs (AMD EPYC).", "Together these used 76 vCPU-minutes."]}}